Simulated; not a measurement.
{"formula": "K2BaSiTe4", "space_group": "I-42m", "property": "effective masses", "method": {"name": "r²SCAN+rVV10 without spin–orbit coupling or phonons, as the bare bands' conductivity masses, averaged over each edge's carriers at 300 K", "program": "The DFT code and BoltzTraP2 26.3.1", "known_error": "In our tests against HSE06 with spin–orbit coupling, r²SCAN's mean masses were 8% off for the electrons of 12 semiconductors and 13% off for the holes of nine, which were mostly too light."}, "notes": ["A carrier's mass is the harmonic mean over directions.", "The distance to the next band is the least at one k-point, among the states within 0.1 eV of the edge.", "Spin–orbit coupling on its heavy atoms can change the masses markedly.", "Coordinates of k are in the reciprocal axes of the conventional cell.", "The remaining notes are on the crystal's structure and ground state.", "The gap in r²SCAN+rVV10 is typically 20 to 30% too narrow, by our tests."], "values": {"electron_mass_mₑ": 0.4, "electron_masses_by_direction_mₑ": {"in the ab plane": 0.46, "along c": 0.32}, "electron_density_of_states_mass_mₑ": 0.4, "effective_density_of_conduction_states_at_300_K_per_cm3": 6.2e+18, "conduction_bottom_at": "zone-boundary point k = (1, 0, 0)", "distance_to_the_next_conduction_band_eV": 1.41, "hole_mass_mₑ": 0.86, "hole_masses_by_direction_mₑ": {"in the ab plane": 0.7, "along c": 1.7}, "hole_density_of_states_mass_mₑ": 0.89, "effective_density_of_valence_states_at_300_K_per_cm3": 2.1e+19, "valence_top_at": "zone-boundary point k = (1, 0, 0)", "distance_to_the_next_valence_band_eV": 0.19}, "structure": {"cell": {"a": 8.327, "c": 8.263}, "sites": [["K", "4c", 0, 0.5, 0], ["Ba", "2a", 0, 0, 0], ["Si", "2b", 0, 0, 0.5], ["Te", "8i", 0.1782, 0.1782, 0.3237]], "relaxed_in": "r²SCAN+rVV10", "starting_structure": "a calculated one, made by putting other elements into a structure from the Materials Project or the Crystallography Open Database and relaxing it with the learned potential PET-OMat"}, "ground_state": {"method": "r²SCAN+rVV10", "program": "dft", "energy_above_hull_meV_per_atom": 23, "magnetic_order": "none"}, "run_times": {"this_property": ["r²SCAN+rVV10 single point with band energies, 3 runs (8 atoms, 32 k-points): from 17 s (bands at 43 k-points) to 23 s (bands at 66 k-points) on 4 vCPUs (Intel Xeon), summing to 59 s.", "r²SCAN+rVV10 single point with band energies, 3 runs (8 atoms, 32 k-points): from 12 s (bands at 97 k-points) to 25 s (bands at 320 k-points) on 16 vCPUs (Intel Xeon), summing to 58 s.", "BoltzTraP2, band interpolation and Boltzmann transport (8 atoms, 4 bands, 209 irreducible k-points): 5 s on 4 vCPUs (AMD EPYC).", "Together these used 20 vCPU-minutes."]}}